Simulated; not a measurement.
{"formula": "Ni2Mo3O8", "space_group": "P6_3mc", "property": "relaxed structure and ground state", "method": {"name": "vdW-DF3-opt2", "program": "VASP 6.6.1", "in_general": "The crystal is relaxed with density functional theory in VASP, a plane-wave PAW code, using vdW-DF3-opt2, a nonlocal van der Waals functional, with spin. DFT starts from a learned potential's guess (PET-MAD or PET-OMat) where that lies near the starting structure, and from the starting structure too where the guess goes far. A few collinear magnetic orders are tried wherever a moment survives, and the relaxation keeps the starting symmetry unless such an order lowers it. All this is at 0 K, for perfectly ordered crystals, without zero-point energy, spin–orbit coupling or a Hubbard U. VASP gives the energies, forces and stresses, and our own optimiser moves the atoms and the cell, with the stress corrected for the finite cutoff.", "caveats": ["This functional's exchange is a GGA's, which makes a magnetic insulator's gap far too narrow, or closes it. In our test rev-vdW-DF2 gave NiCl₂ 1.0 eV, where HSE06 gave 4.2.", "The ground state's runs didn't search the filling of the open d or f shell, so a state of lower energy, perhaps with a gap, may have been missed."]}, "notes": ["This functional's exchange is a GGA's, which makes a magnetic insulator's gap far too narrow, or closes it. In our test rev-vdW-DF2 gave NiCl₂ 1.0 eV, where HSE06 gave 4.2."], "values": {"volume_Å3_per_atom": 10.75, "density_g_per_cm3": 6.34, "formation_energy_eV_per_atom": -1.704, "band_gap_eV": 0.0, "magnetic_order": "ferrimagnetic", "net_spin_moment_μB_per_formula_unit": 0.0, "largest_atomic_spin_moment_μB": 1.39}, "structure": {"cell": {"a": 5.757, "c": 9.734}, "sites": [["Ni", "2b", "1/3", "2/3", 0], ["Ni", "2b", "1/3", "2/3", 0.4341], ["Mo", "6c", 0.1465, 0.8535, 0.6987], ["O", "2a", 0, 0, 0.0546], ["O", "2b", "1/3", "2/3", 0.8023], ["O", "6c", 0.1707, 0.8293, 0.3157], ["O", "6c", 0.488, 0.512, 0.5779]], "relaxed_in": "vdW-DF3-opt2", "starting_structure": "a calculated one from the Materials Cloud three-dimensional crystals database, as copied in the data set Massive Atomic Diversity", "before_relaxation": {"space_group": "P6_3mc", "cell": {"a": 5.716, "c": 9.748}, "sites": [["Ni", "2b", "1/3", "2/3", 0], ["Ni", "2b", "1/3", "2/3", 0.4347], ["Mo", "6c", 0.1466, 0.8534, 0.6994], ["O", "2a", 0, 0, 0.0565], ["O", "2b", "1/3", "2/3", 0.8033], ["O", "6c", 0.1706, 0.8294, 0.3167], ["O", "6c", 0.4892, 0.5108, 0.58]]}}, "notes_on_the_results": {"notes": ["Relaxed Ni₂Mo₃O₈: space group P6_3mc, 26 atoms in the primitive cell, 10.75 Å³ per atom, 6.34 g/cm³", "Neighbours: Ni1 has 4 O (1 at 1.92 and 3 at 1.94 Å) [NiO₄ tetrahedron, angles 106 to 113°]. Ni2 has 6 O (3 at 1.99 and 3 at 2.08 Å) [NiO₆ octahedron, angles 80 to 95°]. Mo has 6 O at 1.96 to 2.12 Å and 2 Mo at 2.53 Å [MoO₆ octahedron, angles 79 to 100°]. O1 has 3 Mo at 2.02 Å. O2 has 1 Ni at 1.92 Å and 3 Mo at 2.12 Å. O3 has 2 Mo at 1.96 Å and 1 Ni at 1.99 Å. O4 has 2 Ni at 1.94 and 2.08 Å and 2 Mo at 2.09 Å. The shortest Ni–Mo distance is 3.18 Å and Ni–Ni 3.39 Å.", "DFT ends in this structure both from the starting structure and from a learned potential's guess.", "Formation energy: −1.704 eV per atom, from ferromagnetic fcc Ni (space group Fm-3m), bcc Mo (space group Im-3m) and O₂ molecules.", "Magnetism: ferrimagnetic, with no net moment. Spins are opposed in all of the Ni1–Ni2 pairs at 3.39 Å and in all at 4.23 Å. The moments within atomic spheres, whose radii are about 0.4 of each atom's shortest bond and so grow with it, are Ni1 1.35, Ni2 −1.39, O2 0.07, O3 −0.05 μB.", "This is the lowest state found from 12 collinear starts. On the structure relaxed from parallel spins, rougher runs with fewer k-points give the states these energies in meV per Ni, by the share of Ni1–Ni2 pairs that are opposed: this order (all at 3.39 Å and all at 4.15 Å), −309; all at 3.39 Å and none at 4.15 Å, −296; 2/3 at 3.39 Å and all at 4.15 Å, −267; parallel, −255; no moments, 0. With each relaxed and with the full k-points, this state lies 342 meV per Ni below the state without moments. The list leaves out further states, from −233 up.", "Band gap (vdW-DF3-opt2): none, so it is a metal. The density of states at the Fermi level, averaged over about 0.1 eV, is 0.40 per eV per atom. Its spin polarisation is 100%, in favour of the spin of the negative moments. It is a half-metal: the spin of the positive moments has a gap of 1.07 eV, with the Fermi level 0.54 eV above the gap's lower edge."]}, "run_times": {"this_calculation": ["The learned potential PET-OMat, first guess at the structure, which DFT may not use (26 atoms): 15 s on 4 vCPUs (AMD EPYC).", "VASP, vdW-DF3-opt2 single point, 41 runs: from 2.5 min (26 atoms, 75 k-points, spin-polarised, light settings) to 66 min (52 atoms, 96 k-points, spin-polarised) on 32 vCPUs, summing to 6.8 h.", "The learned potential PET-OMat, finite-difference Hessian to precondition DFT's relaxation, 14 runs: from 8 s (26 atoms) to 19 s (52 atoms) on 4 vCPUs, summing to 3.0 min.", "VASP, vdW-DF3-opt2 relaxation, 14 runs: from 11 min (26 atoms, 48 k-points, spin-polarised, 4 steps) to 3.3 h (52 atoms, 16 k-points, spin-polarised, 12 steps) on 32 vCPUs, summing to 15 h.", "VASP, vdW-DF3-opt2 single point with band energies (26 atoms, 196 k-points, bands at 86 k-points, spin-polarised): 27 min on 32 vCPUs (AMD EPYC).", "Together these used 717 vCPU-hours."]}}